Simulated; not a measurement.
{"formula": "HfNb3S6", "space_group": "P6_322", "property": "band gap", "method": {"name": "HSE06, without phonons or spin–orbit coupling", "program": "dft", "known_error": "In our tests HSE06 left no gap in two magnets that are measured to have one of about 1 eV or more."}, "notes": ["The calculation keeps the crystal's symmetry, so it could miss a gap that needs orbitals or charges to order, or atoms to pair.", "Spin–orbit coupling, which is left out, can open a gap in a partly filled 4d or 5d shell.", "An atomic sphere holds only a third to three quarters of a 4d or 5d ion's spin.", "The remaining notes are on the crystal's structure and ground state.", "r²SCAN can give a metal moments that are too large, or that the real one lacks, and can choose the wrong order."], "structure": {"cell": {"a": 5.801, "c": 12.9}, "sites": [["Hf", "2c", "1/3", "2/3", 0.25], ["Nb", "2a", 0, 0, 0], ["Nb", "4f", "1/3", "2/3", 0.5017], ["S", "12i", 0.0003, 0.3324, 0.877]], "relaxed_in": "r²SCAN", "starting_structure": "a guess, made by putting other elements into another crystal's structure, and relaxing or resizing it with learned potentials"}, "values": {"band_gap_eV": 0.0, "sizes_of_the_largest_moments_within_atomic_spheres_μB": {"Hf": 0.33, "Nb": 0.11}}, "ground_state": {"method": "r²SCAN", "program": "dft", "energy_above_hull_meV_per_atom": 23, "band_gap_eV": 0.0, "band_gap_with_spin_orbit_eV": 0.0, "magnetic_order": "ferromagnetic"}, "notes_on_the_results": {"notes": ["It isn't counted as a half-metal in HSE06: the minority spin has a gap of 0.65 eV, but the Fermi level lies at or beyond its upper edge."]}, "run_times": {"this_property": ["HSE06 single point with band energies, 2 runs (20 atoms, 75 k-points, bands at 12 k-points, spin-polarised): 2.9 to 3.1 min each on 32 vCPUs (AMD EPYC).", "PBEsol+U single point, 6 runs (20 atoms, 12 k-points, spin-polarised): 16 to 26 s each on 4 vCPUs (AMD EPYC), summing to 2.3 min.", "PBEsol+U search for the lowest filling of the orbitals (20 atoms, 12 k-points, spin-polarised, light settings): 4.6 min on 4 vCPUs (AMD EPYC).", "Together these used 3.7 vCPU-hours."]}}